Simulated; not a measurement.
{"material": "Al₃Sc(111) on TaB(111) (CrB structure)", "family": "metal films on borides", "design": {"metal": "Al3Sc(111)", "substrate": "TaB(111)"}, "interface": "Al₃Sc(111) on TaB(111) (CrB structure)", "metal_structure": "L1₂", "model": "A clean film on a clean face, at 0 K. It is strained to a common cell with at least six of its atoms to a layer, and never to a smaller one or a multiple of that, even where the two lattices match, so it usually meets the face at many different sites. The work of adhesion is the work to part them, or twice the metal's surface energy if that is less. The contact angle follows from it by the Young–Dupré equation.", "method": "r²SCAN+rVV10 with PAW at 450 eV, in the DFT code. The learned potential PET-MAD searched for the face's reconstruction and the film's placing, and DFT relaxed the lowest that it found, with the ceramic's lower half held and the film's outer layers rigid. There is no dipole correction. Each material's crystal and surface energy, and an insulator's band edges, were calculated once beforehand, and aren't among this design's timed runs.", "check_against_measurements": {"summary": "The work of adhesion was compared with published wetting, mostly read at second hand (Samsonov 1973, Passerone 2006 and 2007, and others). Nearly all is of liquid drops, whose works were divided by 0.78, the median ratio of the liquids' measured tensions to the calculated surface energies. On 18 pairs, changes were 1.21 J/m² off, against 1.36 for predicting none. All 18 were calculated to wet fully, though 13 were measured at over 90°, perhaps on oxidised faces. Each value is then twice the metal's surface energy, whatever the substrate. With one disputed pair, Cu on TiB₂, the method is no better than predicting no change. The height is unchecked. Those pairs are all on TiB₂, ZrB₂ and HfB₂, so the other borides are unchecked, as are films of Sb, Bi and compounds.", "properties": {"work of adhesion": {"bar": "missed, with an error in a change of 1.21 J/m² where at most 0.45 was allowed, and 55% of signs right where 80% were needed", "least_change_taken_as_resolved": "1.3 J/m²"}}}, "warnings": ["The film is perfectly ordered, and none of its elements is let gather at a face. Its contact angle is only formal."], "caution": "Some of these results are doubtful; see the notes after them.", "work_of_adhesion_J_per_m2": 3.0, "work_to_part_J_per_m2": 3.28, "work_to_part_before_sides_relax_J_per_m2": 3.83, "work_to_part_by_PET_MAD_J_per_m2": 3.11, "given_back_as_sides_relax_J_per_m2": {"film": 0.33, "ceramic": 0.21}, "contact_angle_degrees": 0, "metal_surface_energy_J_per_m2": 1.5, "ceramic_surface_energy_mean_of_both_faces_J_per_m2": 3.65, "first_layer_above_highest_ceramic_atom_angstrom": 1.91, "first_layer_to_nearest_ceramic_atom": {"Al–B": {"least_angstrom": 2.13, "mean_angstrom": 2.61, "film_atoms": 15, "film_atoms_near_the_least": 8, "near_means_within_angstrom": 0.35}, "Al–Ta": {"least_angstrom": 2.64, "mean_angstrom": 2.77, "film_atoms": 15, "film_atoms_near_the_least": 14, "near_means_within_angstrom": 0.35}, "Sc–B": {"least_angstrom": 2.47, "mean_angstrom": 2.69, "film_atoms": 5, "film_atoms_near_the_least": 4, "near_means_within_angstrom": 0.35}, "Sc–Ta": {"least_angstrom": 2.72, "mean_angstrom": 2.93, "film_atoms": 5, "film_atoms_near_the_least": 4, "near_means_within_angstrom": 0.35}}, "in_the_top_angstrom_of_a_cell_of_the_bare_face": "2 B and 2 Ta", "area_angstrom2": 142.4, "film_principal_strains": [0.02, -0.0312], "angle_as_laid_between_film_shortest_in_plane_bond_and_face_shortest_repeat_degrees": 9.0, "k_mesh": [5, 1, 1], "crystals": ["TaB is indexed in Cmcm, with a = 3.272 Å, b = 8.666 Å, c = 3.150 Å, as DFT relaxed it. It started from the Crystallography Open Database's entry 2310099, which PET-MAD relaxed first.", "Al₃Sc is indexed in Pm-3m, with a = 4.079 Å, as DFT relaxed it. It started from the Materials Project's entry mp-2121, which PET-MAD relaxed first."], "structure_relaxed_by_PET_MAD": {"cell_angstrom": [[-3.476, 4.393, 0.0], [-18.518, -17.57, 0.0], [0.0, 0.0, 27.544]], "elements": ["B", "B", "B", "B", "B", "B", "B", "Ta", "Ta", "Ta", "Ta", "Ta", "Ta", "Ta", "Ta", "Ta", "Ta", "Ta", "Ta", "Ta", "Ta", "B", "B", "B", "B", "B", "B", "B", "B", "B", "B", "B", "B", "B", "B", "Ta", "Ta", "Ta", "Ta", "Ta", "Ta", "Ta", "Ta", "Ta", "Ta", "Ta", "Ta", "Ta", "Ta", "B", "B", "B", "B", "B", "B", "B", "B", "B", "B", "B", "B", "B", "B", "Ta", "Ta", "Ta", "Ta", "Ta", "Ta", "Ta", "Ta", "Ta", "Ta", "Ta", "Ta", "Ta", "Ta", "B", "B", "B", "B", "B", "B", "B", "B", "B", "B", "B", "B", "B", "B", "Ta", "Ta", "Ta", "Ta", "Ta", "Ta", "Ta", "Ta", "Ta", "Ta", "Ta", "Ta", "Ta", "Ta", "B", "B", "B", "B", "B", "B", "B", "Al", "Al", "Al", "Al", "Al", "Al", "Al", "Al", "Al", "Al", "Al", "Al", "Al", "Al", "Al", "Sc", "Sc", "Sc", "Sc", "Sc", "Al", "Al", "Al", "Al", "Al", "Al", "Al", "Al", "Al", "Al", "Al", "Al", "Al", "Al", "Al", "Sc", "Sc", "Sc", "Sc", "Sc", "Al", "Al", "Al", "Al", "Al", "Al", "Al", "Al", "Al", "Al", "Al", "Al", "Al", "Al", "Al", "Sc", "Sc", "Sc", "Sc", "Sc", "Al", "Al", "Al", "Al", "Al", "Al", "Al", "Al", "Al", "Al", "Al", "Al", "Al", "Al", "Al", "Sc", "Sc", "Sc", "Sc", "Sc"], "positions_angstrom": [[-17.3, -13.64, 5.5], [-11.512, -9.247, 5.5], [-16.144, -9.247, 5.5], [-5.724, -4.854, 5.5], [-10.356, -4.854, 5.5], [-3.413, 3.931, 5.5], [-4.569, -0.462, 5.5], [-17.347, -11.3, 5.654], [-11.56, -6.908, 5.654], [-12.716, -11.3, 5.654], [-5.772, -2.515, 5.654], [-10.404, -2.515, 5.654], [-18.503, -15.693, 5.654], [-4.616, 1.878, 5.654], [-19.644, -13.025, 6.122], [-13.857, -8.632, 6.122], [-15.013, -13.025, 6.122], [-8.069, -4.24, 6.122], [-9.225, -8.632, 6.122], [-2.282, 0.153, 6.122], [-6.914, 0.153, 6.122], [-16.262, -15.04, 6.036], [-13.951, -6.254, 6.036], [-15.106, -10.647, 6.036], [-8.163, -1.862, 6.036], [-9.319, -6.254, 6.036], [-2.376, 2.531, 6.036], [-3.531, -1.862, 6.036], [-17.277, -15.934, 7.627], [-14.965, -7.149, 7.627], [-16.121, -11.541, 7.627], [-9.178, -2.756, 7.627], [-10.334, -7.149, 7.627], [-3.39, 1.636, 7.627], [-4.546, -2.756, 7.627], [-17.381, -13.555, 7.821], [-11.594, -9.162, 7.821], [-16.226, -9.162, 7.821], [-5.806, -4.769, 7.821], [-10.438, -4.769, 7.821], [-3.495, 4.016, 7.821], [-4.65, -0.377, 7.821], [-18.502, -10.916, 8.265], [-12.715, -6.524, 8.265], [-13.871, -10.916, 8.265], [-6.927, -2.131, 8.265], [-8.083, -6.524, 8.265], [-19.658, -15.309, 8.265], [-2.296, -2.131, 8.265], [-19.773, -12.93, 8.452], [-13.985, -8.538, 8.452], [-15.141, -12.93, 8.452], [-8.198, -4.145, 8.452], [-9.354, -8.538, 8.452], [-2.41, 0.248, 8.452], [-7.042, 0.248, 8.452], [-16.122, -13.815, 9.855], [-10.329, -9.408, 9.837], [-14.967, -9.419, 9.824], [-8.01, -0.648, 9.84], [-9.173, -5.024, 9.89], [-20.75, -13.818, 9.848], [-3.372, -0.646, 9.843], [-17.384, -15.829, 10.015], [-15.083, -7.03, 10.022], [-16.229, -11.449, 10.017], [-9.272, -2.656, 10.052], [-10.436, -7.034, 10.04], [-3.482, 1.725, 10.017], [-4.636, -2.669, 10.018], [-18.504, -13.19, 10.462], [-12.731, -8.78, 10.445], [-17.347, -8.799, 10.46], [-6.928, -4.408, 10.505], [-11.556, -4.389, 10.482], [-1.136, -0.01, 10.486], [-5.742, -0.038, 10.393], [-18.613, -10.806, 10.651], [-12.852, -6.392, 10.639], [-13.97, -10.824, 10.638], [-7.021, -2.046, 10.647], [-8.197, -6.403, 10.699], [-19.776, -15.202, 10.65], [-2.391, -2.039, 10.623], [-19.6, -11.696, 11.985], [-13.861, -7.268, 12.077], [-14.921, -11.701, 11.992], [-7.967, -2.896, 12.142], [-9.154, -7.302, 12.121], [-2.2, 1.481, 12.078], [-3.31, -2.937, 12.01], [-16.197, -13.721, 12.308], [-10.48, -9.284, 12.215], [-15.108, -9.36, 12.126], [-8.056, -0.552, 12.209], [-9.292, -4.929, 12.357], [-20.907, -13.709, 12.233], [-3.438, -0.602, 12.26], [-17.368, -11.08, 12.653], [-11.623, -6.683, 12.629], [-12.727, -11.016, 12.717], [-5.693, -2.31, 12.594], [-10.379, -2.263, 12.686], [-18.521, -15.411, 12.634], [-4.562, 2.02, 12.578], [-18.574, -13.062, 12.784], [-12.921, -8.633, 12.713], [-13.869, -13.074, 12.834], [-6.979, -4.244, 12.915], [-11.63, -4.281, 12.791], [-1.208, 0.103, 12.916], [-5.777, 0.076, 12.6], [-16.565, -6.504, 15.33], [-32.922, -18.598, 14.889], [-25.086, -12.403, 14.697], [-19.702, -11.664, 14.219], [-27.487, -17.595, 14.745], [-15.552, -4.136, 14.7], [-28.55, -20.589, 15.202], [-23.838, -9.978, 14.905], [-18.741, -7.267, 14.19], [-26.213, -15.063, 14.87], [-13.85, -6.32, 14.537], [-30.118, -18.313, 14.884], [-22.187, -12.101, 15.027], [-21.495, -5.322, 14.951], [-24.486, -17.295, 14.72], [-15.141, -8.901, 15.0], [-31.344, -20.871, 14.747], [-23.352, -14.59, 15.107], [-21.019, -9.168, 15.023], [-29.395, -15.553, 14.83], [-16.495, -9.732, 17.35], [-14.165, -4.489, 17.178], [-24.7, -15.745, 17.288], [-22.273, -10.469, 17.319], [-30.414, -16.624, 17.324], [-15.272, -7.156, 17.416], [-31.538, -19.304, 17.257], [-23.48, -13.067, 17.348], [-21.145, -7.839, 17.439], [-25.794, -18.327, 17.24], [-17.06, -4.895, 17.365], [-29.857, -21.535, 17.296], [-21.708, -15.303, 17.312], [-19.458, -10.096, 17.31], [-27.556, -16.13, 17.251], [-18.25, -7.56, 17.25], [-12.418, -6.669, 17.219], [-26.385, -13.5, 17.315], [-20.546, -12.695, 17.279], [-28.652, -18.785, 17.348], [-13.8, -7.57, 19.689], [-30.005, -19.869, 19.689], [-21.903, -13.719, 19.689], [-19.589, -8.448, 19.689], [-27.692, -14.598, 19.689], [-18.433, -5.813, 19.689], [-31.162, -22.504, 19.689], [-23.059, -16.355, 19.689], [-20.746, -11.084, 19.689], [-28.849, -17.233, 19.689], [-16.695, -8.009, 19.689], [-32.9, -20.308, 19.689], [-24.797, -14.159, 19.689], [-22.484, -8.888, 19.689], [-27.111, -19.43, 19.689], [-15.538, -5.373, 19.689], [-31.743, -17.673, 19.689], [-23.641, -11.523, 19.689], [-17.852, -10.644, 19.689], [-25.954, -16.794, 19.689], [-16.889, -6.398, 22.044], [-33.094, -18.698, 22.044], [-24.991, -12.548, 22.044], [-19.202, -11.67, 22.044], [-27.304, -17.819, 22.044], [-15.732, -3.763, 22.044], [-28.461, -20.455, 22.044], [-23.834, -9.912, 22.044], [-18.045, -9.034, 22.044], [-26.148, -15.184, 22.044], [-13.994, -5.959, 22.044], [-30.199, -18.258, 22.044], [-22.096, -12.109, 22.044], [-19.783, -6.838, 22.044], [-24.41, -17.38, 22.044], [-15.151, -8.595, 22.044], [-31.356, -20.894, 22.044], [-23.253, -14.744, 22.044], [-20.94, -9.473, 22.044], [-29.042, -15.623, 22.044]]}, "structure_relaxed_by_DFT": {"cell_angstrom": [[-3.476, 4.393, 0.0], [-18.518, -17.57, 0.0], [0.0, 0.0, 27.544]], "elements": ["B", "B", "B", "B", "B", "B", "B", "Ta", "Ta", "Ta", "Ta", "Ta", "Ta", "Ta", "Ta", "Ta", "Ta", "Ta", "Ta", "Ta", "Ta", "B", "B", "B", "B", "B", "B", "B", "B", "B", "B", "B", "B", "B", "B", "Ta", "Ta", "Ta", "Ta", "Ta", "Ta", "Ta", "Ta", "Ta", "Ta", "Ta", "Ta", "Ta", "Ta", "B", "B", "B", "B", "B", "B", "B", "B", "B", "B", "B", "B", "B", "B", "Ta", "Ta", "Ta", "Ta", "Ta", "Ta", "Ta", "Ta", "Ta", "Ta", "Ta", "Ta", "Ta", "Ta", "B", "B", "B", "B", "B", "B", "B", "B", "B", "B", "B", "B", "B", "B", "Ta", "Ta", "Ta", "Ta", "Ta", "Ta", "Ta", "Ta", "Ta", "Ta", "Ta", "Ta", "Ta", "Ta", "B", "B", "B", "B", "B", "B", "B", "Al", "Al", "Al", "Al", "Al", "Al", "Al", "Al", "Al", "Al", "Al", "Al", "Al", "Al", "Al", "Sc", "Sc", "Sc", "Sc", "Sc", "Al", "Al", "Al", "Al", "Al", "Al", "Al", "Al", "Al", "Al", "Al", "Al", "Al", "Al", "Al", "Sc", "Sc", "Sc", "Sc", "Sc", "Al", "Al", "Al", "Al", "Al", "Al", "Al", "Al", "Al", "Al", "Al", "Al", "Al", "Al", "Al", "Sc", "Sc", "Sc", "Sc", "Sc", "Al", "Al", "Al", "Al", "Al", "Al", "Al", "Al", "Al", "Al", "Al", "Al", "Al", "Al", "Al", "Sc", "Sc", "Sc", "Sc", "Sc"], "positions_angstrom": [[-17.3, -13.64, 5.5], [-11.512, -9.247, 5.5], [-16.144, -9.247, 5.5], [-5.724, -4.854, 5.5], [-10.356, -4.854, 5.5], [-3.413, 3.931, 5.5], [-4.569, -0.462, 5.5], [-17.347, -11.3, 5.654], [-11.56, -6.908, 5.654], [-12.716, -11.3, 5.654], [-5.772, -2.515, 5.654], [-10.404, -2.515, 5.654], [-18.503, -15.693, 5.654], [-4.616, 1.878, 5.654], [-19.644, -13.025, 6.122], [-13.857, -8.632, 6.122], [-15.013, -13.025, 6.122], [-8.069, -4.24, 6.122], [-9.225, -8.632, 6.122], [-2.282, 0.153, 6.122], [-6.914, 0.153, 6.122], [-16.262, -15.04, 6.036], [-13.951, -6.254, 6.036], [-15.106, -10.647, 6.036], [-8.163, -1.862, 6.036], [-9.319, -6.254, 6.036], [-2.376, 2.531, 6.036], [-3.531, -1.862, 6.036], [-17.277, -15.934, 7.627], [-14.965, -7.149, 7.627], [-16.121, -11.541, 7.627], [-9.178, -2.756, 7.627], [-10.334, -7.149, 7.627], [-3.39, 1.636, 7.627], [-4.546, -2.756, 7.627], [-17.381, -13.555, 7.821], [-11.594, -9.162, 7.821], [-16.226, -9.162, 7.821], [-5.806, -4.769, 7.821], [-10.438, -4.769, 7.821], [-3.495, 4.016, 7.821], [-4.65, -0.377, 7.821], [-18.502, -10.916, 8.265], [-12.715, -6.524, 8.265], [-13.871, -10.916, 8.265], [-6.927, -2.131, 8.265], [-8.083, -6.524, 8.265], [-19.658, -15.309, 8.265], [-2.296, -2.131, 8.265], [-19.773, -12.93, 8.452], [-13.985, -8.538, 8.452], [-15.141, -12.93, 8.452], [-8.198, -4.145, 8.452], [-9.354, -8.538, 8.452], [-2.41, 0.248, 8.452], [-7.042, 0.248, 8.452], [-16.127, -13.813, 9.858], [-10.339, -9.403, 9.841], [-14.974, -9.418, 9.814], [-8.011, -0.648, 9.834], [-9.182, -5.029, 9.884], [-20.76, -13.816, 9.846], [-3.373, -0.646, 9.844], [-17.404, -15.822, 10.016], [-15.1, -7.021, 10.018], [-16.252, -11.447, 10.011], [-9.283, -2.654, 10.052], [-10.458, -7.027, 10.05], [-3.499, 1.731, 10.021], [-4.644, -2.665, 10.012], [-18.519, -13.171, 10.456], [-12.744, -8.755, 10.455], [-17.357, -8.784, 10.448], [-6.931, -4.4, 10.488], [-11.57, -4.38, 10.48], [-1.138, 0.005, 10.468], [-5.744, -0.026, 10.394], [-18.626, -10.782, 10.634], [-12.868, -6.373, 10.641], [-13.993, -10.804, 10.628], [-7.026, -2.035, 10.632], [-8.212, -6.393, 10.687], [-19.786, -15.187, 10.639], [-2.4, -2.022, 10.626], [-19.604, -11.688, 11.992], [-13.894, -7.254, 12.097], [-14.942, -11.697, 11.989], [-7.966, -2.897, 12.154], [-9.162, -7.294, 12.14], [-2.206, 1.485, 12.078], [-3.34, -2.941, 12.03], [-16.212, -13.712, 12.301], [-10.502, -9.264, 12.223], [-15.125, -9.338, 12.102], [-8.057, -0.561, 12.187], [-9.283, -4.925, 12.332], [-20.909, -13.706, 12.229], [-3.434, -0.594, 12.25], [-17.368, -11.062, 12.604], [-11.644, -6.659, 12.631], [-12.747, -10.999, 12.666], [-5.687, -2.304, 12.557], [-10.382, -2.259, 12.645], [-18.527, -15.399, 12.601], [-4.579, 2.021, 12.575], [-18.583, -13.036, 12.78], [-12.96, -8.62, 12.753], [-13.895, -13.059, 12.818], [-6.965, -4.236, 12.905], [-11.621, -4.273, 12.793], [-1.21, 0.12, 12.882], [-5.785, 0.074, 12.607], [-16.543, -6.515, 15.295], [-32.886, -18.56, 14.876], [-25.112, -12.402, 14.707], [-19.697, -11.63, 14.222], [-27.464, -17.608, 14.73], [-15.513, -4.103, 14.718], [-28.52, -20.546, 15.168], [-23.863, -9.978, 14.898], [-18.764, -7.267, 14.193], [-26.218, -15.034, 14.843], [-13.881, -6.278, 14.555], [-30.116, -18.292, 14.865], [-22.192, -12.094, 14.999], [-21.485, -5.294, 14.913], [-24.504, -17.27, 14.718], [-15.089, -8.91, 14.944], [-31.329, -20.876, 14.736], [-23.364, -14.578, 15.1], [-21.054, -9.162, 15.002], [-29.331, -15.534, 14.857], [-16.492, -9.743, 17.329], [-14.169, -4.468, 17.188], [-24.715, -15.733, 17.29], [-22.286, -10.488, 17.312], [-30.423, -16.612, 17.321], [-15.274, -7.159, 17.406], [-31.536, -19.311, 17.263], [-23.49, -13.08, 17.361], [-21.14, -7.879, 17.453], [-25.822, -18.334, 17.271], [-17.056, -4.898, 17.357], [-29.85, -21.532, 17.275], [-21.734, -15.323, 17.312], [-19.452, -10.104, 17.285], [-27.574, -16.129, 17.257], [-18.236, -7.564, 17.214], [-12.42, -6.663, 17.173], [-26.42, -13.51, 17.284], [-20.551, -12.711, 17.239], [-28.666, -18.779, 17.32], [-13.808, -7.574, 19.676], [-30.013, -19.873, 19.676], [-21.911, -13.724, 19.676], [-19.597, -8.452, 19.676], [-27.7, -14.602, 19.676], [-18.441, -5.817, 19.676], [-31.17, -22.509, 19.676], [-23.067, -16.359, 19.676], [-20.754, -11.088, 19.676], [-28.857, -17.238, 19.676], [-16.703, -8.013, 19.676], [-32.908, -20.312, 19.676], [-24.805, -14.163, 19.676], [-22.492, -8.892, 19.676], [-27.119, -19.434, 19.676], [-15.546, -5.378, 19.676], [-31.751, -17.677, 19.676], [-23.649, -11.527, 19.676], [-17.86, -10.649, 19.676], [-25.962, -16.798, 19.676], [-16.897, -6.403, 22.031], [-33.102, -18.702, 22.031], [-24.999, -12.552, 22.031], [-19.21, -11.674, 22.031], [-27.312, -17.823, 22.031], [-15.74, -3.767, 22.031], [-28.469, -20.459, 22.031], [-23.842, -9.917, 22.031], [-18.053, -9.038, 22.031], [-26.156, -15.188, 22.031], [-14.002, -5.963, 22.031], [-30.207, -18.263, 22.031], [-22.104, -12.113, 22.031], [-19.791, -6.842, 22.031], [-24.418, -17.384, 22.031], [-15.159, -8.599, 22.031], [-31.364, -20.898, 22.031], [-23.261, -14.749, 22.031], [-20.948, -9.478, 22.031], [-29.05, -15.627, 22.031]]}, "work_of_adhesion_is_capped": "The calculated work to part is larger than the metal's own work of cohesion, so the work of adhesion is the latter. The work to part is the interface's, and a margin of under about 0.1 J/m² doesn't settle which would break first.", "notes_on_the_results": {"warnings": ["The first layer's atoms have moved sideways against one another by 0.7 Å in rms, so that layer has turned or rearranged under the rest of the film, and the results are for that structure. In PET-MAD this placing takes 3.11 J/m² to part, against a median of 3.07 for all 16."]}, "run_times": ["search of a film's placings with PET-MAD (192 atoms): 225 s on 16 vCPUs (AMD EPYC).", "r²SCAN+rVV10 relaxation of a slab, 5 runs (80 to 192 atoms): 67 to 787 s each on 16 vCPUs (AMD EPYC, Intel Xeon)."]}